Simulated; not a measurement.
{"formula": "CaLa2Cu2O6", "space_group": "I4/mmm", "property": "vacancy", "of": {"defect": "Ca vacancy", "charge": 0}, "method": {"name": "r²SCAN supercell, relaxed in a fixed cell", "program": "dft", "known_error": "In 25 pure metals the vacancy's energy was 0.3 eV from the measured one on average and up to 1.1 eV off, and five vacancies other than O's in compounds with a gap were 0.2 to 1.1 eV too low; no alloy or metallic compound was checked, and of magnetic compounds only two oxides, whose O vacancies were 0.3 and 0.9 eV too high."}, "notes": ["It is in an antiferromagnetic supercell of 88 atoms that repeats every 10.8 Å.", "In the compound the chemical potential of Ca is at most its element's, and wherever it is lower, the vacancy costs less by as much.", "Only the neutral defect was calculated, though in a crystal with a gap a charged one may cost less.", "The remaining notes are on the crystal's structure and ground state.", "r²SCAN can choose the wrong magnetic order, or give one to a crystal that really has none."], "caution": "Some of these results are doubtful; see the notes after them.", "structure": {"cell": {"a": 3.81, "c": 19.348}, "sites": [["Ca", "2a", 0, 0, 0], ["La", "4e", 0, 0, 0.1748], ["Cu", "4e", 0, 0, 0.4195], ["O", "4e", 0, 0, 0.2952], ["O", "8g", 0, 0.5, 0.0819]], "relaxed_in": "r²SCAN", "starting_structure": "a calculated one from the Open Quantum Materials Database"}, "values": {"formation_energy_with_its_atom_put_in_its_element_eV": 6.72, "the_same_with_no_atom_moved_eV": 8.08, "element_as": "fcc Ca (space group Fm-3m)", "change_of_net_moment_muB": 0.1}, "ground_state": {"method": "r²SCAN", "program": "dft", "energy_above_hull_meV_per_atom": 9, "magnetic_order": "antiferromagnetic"}, "notes_on_the_results": {"notes": ["Relaxing moves the nearest atoms: 8 O by 0.16 Å outwards on average.", "The crystal's gap in r²SCAN is 0.65 eV, and the vacancy leaves 2.0 holes in the valence band or near it. Electrons or holes crowd the band of so small a cell, and an estimate of that, 0.20 eV, has been taken off the energy. Even so, the vacancy's energy can lie 0.5 eV from a lone one's.", "Many real oxides, nitrides and halides trap a hole on one or two anions beside a cation's vacancy, and a functional without exact exchange tends to spread it. So such a vacancy's empty levels may lie much deeper in the gap, and nothing here shows that it is a shallow acceptor.", "A learned potential (PET-OMat) gave DFT its first guess. It finds the crystal itself ready to distort, which may be its own error, so it didn't look for other minima, and one may be lower. Three further starting structures for DFT had a new bond between two of the vacancy's anions. Those gave no clearly lower form. Also relaxed: the same site from a starting structure with bonded anions, 2.39 eV higher (its largest move is O's 0.83 Å and its shortest new contact is O–O at 1.55 Å).", "The remaining notes are on the crystal's structure and ground state.", "Without a U, the gap in r²SCAN of a compound with moments on an open d shell can be several times too narrow."]}, "run_times": {"this_property": ["The learned potential PET-OMat, relaxations of a supercell with a vacancy (87 atoms, 1 defect position): 44 s on 16 vCPUs (Intel Xeon).", "r²SCAN relaxation in a fixed cell, 5 runs (15 k-points, spin-polarised): from 99 s (87 atoms, 7 steps) to 20 min (87 atoms, 14 steps) on 16 vCPUs, summing to 29 min.", "r²SCAN single point, 10 runs (spin-polarised): from 14 s (22 atoms, 192 k-points) to 4.7 min (87 atoms, 48 k-points) on 16 vCPUs, summing to 22 min.", "r²SCAN single point (22 atoms, 60 k-points, spin-polarised): 21 s on 4 vCPUs (AMD EPYC).", "Together these used 14 vCPU-hours.", "Its runs, timed or not, include those on the perfect crystal, but not any shared ones behind its element's energy."]}}